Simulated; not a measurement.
{"material": "amorphous Ge₄₁As₂₀Te₃₁Se₈", "nominal_atomic_percent": {"As": 20.0, "Ge": 41.0, "Se": 8.0, "Te": 31.0}, "how_its_cells_were_made": "A learned potential (a NEP) cooled 6 melts of about 100 atoms (starting temperature 1200 K) at 0.7 K/ps, under 0.3 GPa, and another, PET-MAD, annealed them. VASP, in r²SCAN+rVV10 without spin, then relaxed each glass's atoms and volume at 0 K. The melts were cooled under a load, which was chosen to bring six trial glasses near their measured densities. So fast a quench leaves more disorder than a real glass has, and the composition may really crystallise or unmix.", "cell": "Number 6 of 6. One cell's values scatter about the glass's.", "atoms_in_the_cell": {"As": 20, "Ge": 41, "Se": 8, "Te": 31}, "structure": {"method": "A learned potential's quench, last relaxed in r²SCAN+rVV10 by our DFT code.", "cubic_cell_side_angstrom": 14.241, "positions_angstrom": {"As": [[3.8, 7.55, 5.37], [12.6, 2.66, 6.26], [5.41, 4.34, 3.53], [0.86, 3.97, 9.2], [7.6, 8.58, 6.93], [13.72, 3.85, 4.41], [10.11, 9.61, 4.11], [4.98, 3.96, 9.85], [1.65, 1.32, 14.04], [2.7, 4.47, 7.59], [0.41, 2.02, 7.56], [6.96, 6.19, 7.15], [10.15, 6.15, 0.06], [12.76, 7.68, 4.93], [13.1, 0.57, 8.85], [2.4, 11.42, 14.07], [8.42, 10.13, 10.93], [2.34, 6.16, 4.03], [8.2, 10.85, 3.16], [12.62, 2.34, 10.48]], "Ge": [[4.74, 4.97, 12.05], [10.15, 1.83, 1.3], [8.37, 10.78, 0.57], [12.54, 0.28, 5.28], [6.65, 5.44, 1.45], [12.91, 11.95, 2.26], [6.51, 11.12, 9.77], [13.96, 10.63, 5.92], [9.9, 8.7, 0.24], [2.93, 11.36, 11.62], [5.66, 9.45, 8.18], [4.52, 12.63, 10.12], [4.09, 9.95, 4.39], [4.53, 8.41, 13.75], [9.2, 13.1, 2.73], [11.8, 5.49, 4.08], [3.5, 1.85, 12.49], [2.84, 2.87, 10.33], [0.63, 2.89, 2.22], [3.1, 6.93, 7.66], [13.93, 6.68, 6.84], [2.23, 5.32, 0.79], [10.31, 2.66, 9.56], [12.16, 5.8, 1.55], [9.01, 8.63, 9.03], [11.0, 6.73, 11.99], [7.27, 2.74, 4.07], [0.12, 14.18, 12.64], [8.34, 13.9, 9.53], [5.93, 6.35, 4.88], [10.31, 4.91, 8.4], [6.5, 1.72, 10.02], [4.46, 3.31, 5.77], [2.13, 13.52, 4.11], [1.1, 5.01, 5.79], [3.73, 2.37, 2.55], [0.69, 13.89, 10.22], [0.53, 7.75, 3.53], [5.36, 13.53, 6.95], [5.92, 0.98, 2.93], [12.22, 6.42, 8.62]], "Se": [[5.01, 3.29, 13.77], [1.14, 8.24, 7.95], [2.77, 1.78, 4.77], [7.49, 12.28, 7.77], [9.79, 0.97, 7.99], [4.64, 7.57, 9.31], [12.93, 5.84, 10.88], [3.87, 7.13, 1.4]], "Te": [[11.71, 9.22, 2.08], [11.54, 8.95, 8.52], [5.45, 0.07, 12.03], [6.33, 7.02, 12.51], [0.78, 11.32, 10.06], [7.3, 7.57, 3.05], [3.82, 10.91, 6.95], [0.81, 13.06, 6.5], [10.1, 12.09, 10.59], [8.92, 4.06, 2.42], [8.85, 6.23, 10.2], [9.24, 5.36, 6.07], [1.42, 10.27, 3.61], [3.1, 13.81, 1.07], [14.0, 0.36, 3.0], [5.6, 10.69, 0.07], [5.55, 13.04, 4.29], [14.06, 11.8, 13.75], [10.07, 1.03, 4.01], [0.14, 7.21, 0.93], [11.46, 9.22, 12.39], [11.51, 11.72, 5.02], [7.51, 0.07, 1.04], [6.66, 2.14, 6.69], [2.86, 0.58, 9.05], [12.69, 3.4, 0.63], [10.9, 12.87, 0.75], [2.47, 8.82, 12.18], [2.18, 5.5, 12.31], [8.57, 2.7, 11.5], [11.86, 0.7, 12.37]]}}, "density": {"method": "The volume that VASP's r²SCAN+rVV10 gave after the learned potential's quench.", "known_error": "It was about 4% under the measured density in 32 chalcogenide glasses and films.", "g_per_cm3": 5.21}, "thermal_conductivity": {"method": "Calculated by the harmonic theory of Allen and Feldman, in r²SCAN+rVV10 without spin, by our plane-wave PAW DFT code. That relaxed the cell's atoms again at its volume, to 0.003 eV/Å, and found its force constants by perturbation theory, at 300 eV and Γ. They were interpolated to 4×4×4 wavevectors. The long-ranged forces of the Born charges are left out in this cell, where the filled and empty levels at that k-point, which may be a defect's, lie within 0.5 eV, and the levels there are smeared by 0.05 eV. A mode's diffusivity sums its couplings to the others by the heat flux, and we gave that sum's delta function a Gaussian's standard deviation of 0.38 meV, which is four spacings of the lower half of the modes. The modes have Bose–Einstein statistics, and the structure is frozen at every temperature. Anharmonicity, the long free paths of sound waves, any electrons' heat and a film's interfaces are left out.", "known_error": "It usually reads low, and it failed its check on changes. For about 35 chalcogenide glasses and films at room temperature, it gave a median of about 0.75 of the measured value, and 0.6 to 1.15 for eight in ten. Most bulk selenides read about 0.7, as did Ge₂Sb₂Te₅, the best-measured film, while one laboratory's films and two Te-rich glasses mostly read high. It followed the changes among bulk Ge–Ga–Se glasses, but among like tellurides it did worse than assuming none. Other temperatures are unchecked, and many such glasses soften or crystallise below 600 K.", "at_300_k_w_per_m_k": 0.171, "along_x_y_and_z_at_300_k_w_per_m_k": [0.175, 0.192, 0.145], "by_temperature_w_per_m_k": {"100 K": 0.157, "150 K": 0.165, "200 K": 0.168, "250 K": 0.17, "300 K": 0.171, "400 K": 0.172, "500 K": 0.172, "600 K": 0.172}}, "run_times": ["r²SCAN+rVV10 relaxation, perturbation theory and Allen–Feldman sums in our DFT code (100 atoms): 998 s on 16 vCPUs (AMD EPYC)."]}